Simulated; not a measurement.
{"formula": "Sc3TiO6", "space_group": "P-1", "property": "surface energy and band edges", "of": {"face": "(1 2 -3)", "terminations": ["Sc (out of ScO), with 2 O (out of Sc4Ti2O8) at 0.28 Å, ScO at 0.57 Å, O at 0.65 Å, Sc (out of ScO) at 1.68 Å and Sc4Ti2O8 at 1.97 Å beneath it as cut", "O (out of ScO), with O at 0.09 Å, Sc4Ti2O6 (out of Sc4Ti2O8) at 1.41 Å, O (out of ScO) at 1.69 Å and O at 1.77 Å beneath it as cut"]}, "method": {"name": "r²SCAN+U (U = 1.4 eV on Ti) on a slab", "program": "dft"}, "notes": ["The cut isn't flat, but goes round some atoms.", "The cut breaks 17.3 Sc–O (2.09 to 2.22 Å) and 2.9 Ti–O (2.08 to 2.09 Å) bonds per nm², for the two new faces together.", "The slab's two sides differ, so its energy and stress are their means, and any pair of numbers is in the order of the terminations.", "With a U, the d or f electrons at a face may have several states, and no other was sought.", "The slab is bare and stoichiometric. A learned potential (PET-OMat) chose its cut.", "The remaining notes are on the crystal's structure and ground state.", "The crystal's structure is within 0.1 Å of space group R-3.", "r²SCAN+U can choose the wrong magnetic order, or give one to a crystal that really has none.", "A U can give moments to a compound with one d electron that really has none, as it does the metal SrVO₃, and VO₂, whose ions really pair.", "With a U, an order of the d orbitals can distort a crystal far more than it really does."], "caution": "Some of these results are doubtful; see the notes after them.", "structure": {"cell": {"a": 6.137, "b": 6.177, "c": 6.183, "alpha": 92.14, "beta": 92.21, "gamma": 91.6}, "sites": [["Sc", "2i", 0.0604, 0.5714, 0.7546], ["Sc", "2i", 0.2471, 0.9408, 0.4324], ["Sc", "2i", 0.4313, 0.2492, 0.9384], ["Ti", "1a", 0, 0, 0], ["Ti", "1h", 0.5, 0.5, 0.5], ["O", "2i", 0.0347, 0.9004, 0.684], ["O", "2i", 0.0985, 0.3133, 0.9634], ["O", "2i", 0.1914, 0.5869, 0.4256], ["O", "2i", 0.3105, 0.9667, 0.0961], ["O", "2i", 0.4081, 0.5748, 0.8143], ["O", "2i", 0.4253, 0.1859, 0.5923]], "relaxed_in": "r²SCAN+U (U = 1.4 eV on Ti)", "starting_structure": "a calculated one from the Alexandria database", "slab": {"atoms": 200, "thickness_A": 16.8, "surface_cell": {"a": 10.3, "b": 13.89, "gamma": 104.0}}}, "values": {"mean_surface_energy_J_per_m2": null, "ionisation_energy_eV": null, "electron_affinity_eV": null}, "ground_state": {"method": "r²SCAN+U", "program": "dft", "energy_above_hull_meV_per_atom": 4, "magnetic_order": "ferromagnetic", "kind_of_order_is_decided_in_this_method": false}, "notes_on_the_results": {"notes": ["As cut, the slab has an electric field inside, from a polar cut or from charge that passes between its sides, and it wasn't relaxed. Another termination of this face needn't have one. Such a field tilts a slab's levels, and makes its energy depend on its thickness. Its electrons may also have filled other orbitals than the crystal's, which can itself give a field. So its figures are unreliable, and none is given as a value.", "The remaining notes are on the crystal's structure and ground state.", "The crystal's relaxation began in space group R-3 with 20 atoms in the primitive cell, and didn't keep that symmetry.", "The magnetic order is undecided, since the lowest states are too close to rank with confidence.", "The gap depends on the order: in r²SCAN+U and on the same k-points, another state, with opposed spins and no net moment, has a gap that is 0.16 eV wider."], "on_the_method": {"known_error": "None applies, since it gives no value."}}, "run_times": {"this_property": ["The learned potential PET-OMat, first guess at the structure, which DFT may not use (20 atoms): 12 s on 4 vCPUs (AMD EPYC).", "The learned potential PET-OMat, screening and relaxations of candidate slabs, 8 runs: from 8 s (at most 96 atoms) to 3.8 min (at most 200 atoms, 9 faces) on 16 vCPUs (Intel Xeon), summing to 13 min.", "r²SCAN+U relaxation in a fixed cell, 5 runs (spin-polarised): from 41 s (20 atoms, 60 k-points, 5 steps) to 20 min (120 atoms, 3 k-points, cell with vacuum, 25 steps) on 16 vCPUs (AMD EPYC), summing to 42 min.", "r²SCAN+U relaxation in a fixed cell (140 atoms, 4 k-points, spin-polarised, cell with vacuum, 16 steps): 21 min on 32 vCPUs (AMD EPYC).", "r²SCAN+U single point, 9 runs (spin-polarised): from 13 s (20 atoms, 60 k-points) to 19 min (200 atoms, 4 k-points, cell with vacuum) on 16 vCPUs, summing to 40 min.", "r²SCAN+U single point (200 atoms, 24 k-points, spin-polarised, cell with vacuum): 1.7 h on 32 vCPUs (Intel Xeon).", "r²SCAN+U single point with band energies (20 atoms, 36 k-points, bands at 1 k-point, spin-polarised): 11 s on 16 vCPUs (AMD EPYC).", "HSE06 single point with band energies (20 atoms, 36 k-points, bands at 2 k-points, spin-polarised): 95 s on 16 vCPUs (AMD EPYC).", "Together these used 92 vCPU-hours.", "These runs were for 4 cuts of its faces together."]}}